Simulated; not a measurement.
{"property": "capture of carriers at a defect's level", "host": "zinc-blende GaAs", "formula": "GaAs", "space_group": "F-43m", "defect": "Be on a site of Ga next to Cu on a site of Ga", "symbol": "Be_Ga–Cu_Ga", "level": "(-2/-3)", "series": ["Capture at the levels of Be_Ga–Cu_Ga in zinc-blende GaAs", "Capture at the (-2/-3) level of Be_Ga in zinc-blende GaAs, alone and with a neighbouring defect", "Capture at the (-2/-3) level of Cu_Ga in zinc-blende GaAs, alone and with a neighbouring defect"], "method": "Every value is calculated by DFT, and not measured, in our plane-wave PAW DFT code. Each is under its method's name: the screened hybrid HSE06; DD-r²SCAN, which is r²SCAN with a share of 1/ε∞ = 0.086 of unscreened exact exchange; the middle-range hybrid HISS; or plain r²SCAN, whose gap is too narrow. The cell has 216 sites, on r²SCAN's lattice, with one mean-value k-point and smooth cutoffs centred on 360 eV (HSE06 and HISS) and 450 eV (DD-r²SCAN and r²SCAN). The defect's runs and the band edges take large frozen cores for As. Each charge's start came from a search of many sites, shapes and spins in r²SCAN and HSE06, on an earlier build. HSE06 relaxed those starts. To find two states that a downhill path joins, one charge's structure is then given the other charge and relaxed. Each method relaxed both states at those spins, and followed each along the line through the minima, with closed shells kept unpolarised. Lower electronic states were searched for at both minima's structures, and not at the other points. The points take a looser SCF tolerance than the default, which moved a test's energy by under 0.2 meV. Where the carrier leaves its orbital on the defect, the difference of the two curves is extended as a straight line. Levels have Kumagai and Oba's correction (Phys. Rev. B 89, 195205), and count from that method's own band edges. The ions beyond the cell are added, as a second vibration that a point charge displaces, to the relaxation energies, Huang–Rhys factors, light, barriers and cross-sections. Cross-sections follow Alkauskas, Yan and Van de Walle (Phys. Rev. B 90, 075202), on each method's anharmonic curves. All take HSE06's electron–phonon coupling with the bands within 26 meV of the edge, uncorrected for the cell's charge, and a point charge's Sommerfeld factor at HSE06's harmonic mean mass. That analysis is by our own code. There is no spin–orbit coupling, dispersion term, vibrational entropy or narrowing of the gap by vibrations.", "lab_check": {"result": "This kind missed most of the marks that were set before it was compared with measurements. Only its levels passed. The figures are HSE06's, mostly for Si, Ge and GaN, and no gate oxide or silicon nitride was checked.", "levels": "Passed in HSE06 and DD-r²SCAN, and missed in the other two. 55 of 57 were found, and missed by 0.13 eV on average (10% of the gap), and by up to 0.67. DD-r²SCAN's missed by 0.13, HISS's by 0.18 and r²SCAN's by 0.28. Differences within a host missed by 0.14 eV, which is 90% of their mean size, though those over 0.2 eV had the right sign in 93% of pairs. The only three in oxides (Ga₂O₃ and ZnO) were all about 0.4 eV too shallow (34 to 71% of their depth). HSE06's gaps of GaN and AlN are 8% too narrow, and the other hybrids' 5 to 16% too wide. Oxides' gaps may be further off.", "relaxation_energies": "Missed. 20 were too large by 0.17 eV on average (53% of the measured mean), as an offset and not a factor, and the other hybrids' were larger still. In GaN about 0.07 eV of that comes from how the measured ones are defined. Changes within a host were good to 28%, and those over 0.1 eV had the right sign in 96% of pairs. Ten phonon energies were 37% too low, largely as they leave out the ions beyond the cell.", "light": "Missed. All 16 energies were too low, by 0.45 eV on average (17%; DD-r²SCAN's missed by 12% and HISS's by 11%) and by up to 1.3 in ZnO, though changes over 0.2 eV within a host all had the right sign. Ten widths in GaN were within 11% on average, but their order was unreliable.", "cross_sections": "Missed badly. 30 of 44 got a value. The 16 that release under three times their relaxation energy were off by a median factor of 10, and by up to 10⁵. The other 14 were off by a median factor of about 6,000, and by up to 10¹⁰ or more, nearly all too low, as were all 7 at attractive centres.", "barriers": "Missed. The cross-sections' own had a value for only 11, which missed by 0.02 eV on average, or as much as their size. Of the 16 classical barriers on the curves, 8 were under 0.1 eV, and the rest were 0.12 to 2.3 eV. So a high barrier or a small cross-section here doesn't show that the real capture is slow."}, "known_error": "A random sample, of 69 levels of 25 defects, was repeated in HSE06 in a cell about twice as large, at one k-point. In gaps over 2 eV the levels moved by 0.3% of the gap on average, the relaxation energies by 1.5% of their mean and the barriers by 5% of theirs. In narrower gaps those were 1.3%, 7% and 27%, the last mostly in a few cases. Cross-sections typically moved under twofold, but at worst by over 10⁵ (in Ge). By the later, fuller set of those repeats, about one in nine distances between the minima, and one in seven Huang–Rhys factors, moved by 10% or more. Searching 26 crossings in all coordinates changed their barriers by about 20% of their mean, and lowered 5 by over 0.1 eV. In a small cell, VASP's HSE06 repeated 172 sums of the two relaxation energies to 0.3% of their mean in the wider gaps, and to 0.5% in the narrower. In one more it ended in another electronic state, and was 55% higher. A barrier that rests on an extended curve is rough. Searching 61 defects again, with three times the random moves, found a lower state at 7 of their 183 stable charges (4%).", "definitions": "Q is the mass-weighted distance along the straight line from the higher charge's minimum (x = 0) to the lower's (x = 1). A charge's relaxation energy is its energy at the other's structure above its own minimum. Its phonon energy is from the cell's curvature along Q about that minimum, and its Huang–Rhys factor counts the phonons in its relaxation. A barrier on the curves is the least classical energy at which the two states meet, with the carrier at its band's edge. Tunnelling or a crossing off the line can make a real activation energy far lower, and a repulsive centre's field adds to it. Marcus's is (released − λ)²/4λ, for the mean relaxation energy λ, where the two are within twofold. A capture is inverted if it releases more than the final charge's relaxation energy. Light's energies are vertical ones, between the level and that band's edge. They're given where they lie in the gap and both charges keep the carrier on the defect, and don't show that it glows. A width is at half height, for a Gaussian. It takes one vibration along the line for all those in the cell, and so is narrower than they would give wherever soft and stiff ones both take part. A cross-section is for direct capture by many phonons alone, into one final structure, and is the coefficient over √(3kT/m), with the density-of-states mass. It leaves out capture through excited or hydrogen-like states, other vibrations, Auger capture and light, so a real one can be far larger. The carrier is taken to be in its band, though many oxides trap holes by themselves. A host's atom between the sites, with an empty site beside it, has sometimes just swung aside by about 1 Å, with its bonds whole. A small v is a vacancy.", "notes_with_values_in_HSE06_unless_they_name_another_method": ["Some of these results are doubtful; see the notes after them."], "band_gap_eV": {"HSE06": 1.35, "DD-r²SCAN": 1.35, "HISS": 1.72, "r²SCAN": 0.96}, "level_above_valence_band_eV": {"HSE06": 0.84, "DD-r²SCAN": 0.88, "HISS": 0.95, "r²SCAN": 0.72}, "distance_between_the_minima_u½Å": {"HSE06": 2.02, "DD-r²SCAN": 1.87, "HISS": 2.01, "r²SCAN": 1.71}, "longest_move_of_an_atom_Å": {"HSE06": 0.08, "DD-r²SCAN": 0.08, "HISS": 0.08, "r²SCAN": 0.07}, "part_of_each_relaxation_energy_from_ions_beyond_the_cell_eV": 0.01, "states": [{"charge": -2, "net_spin_μB": 1, "structure_in_HSE06": "One Be lies on a 4-fold site of Ga, with 4 As at 2.26 to 2.29 Å. One Cu lies on a 4-fold site of Ga, with 4 As at 2.38 to 2.43 Å. Those two atoms are 3.98 Å apart.", "relaxation_energy_eV": {"HSE06": 0.11, "DD-r²SCAN": 0.1, "HISS": 0.14, "r²SCAN": 0.08}, "phonon_energy_meV": {"HSE06": 14, "DD-r²SCAN": 15, "HISS": 16, "r²SCAN": 14}, "Huang_Rhys_factor": {"HSE06": 7.3, "DD-r²SCAN": 6.4, "HISS": 8.1, "r²SCAN": 5.3}}, {"charge": -3, "net_spin_μB": 0, "structure_in_HSE06": "One Be lies on a 4-fold site of Ga, with 4 As at 2.24 to 2.30 Å. One Cu lies on a 4-fold site of Ga, with 4 As at 2.37 to 2.38 Å. Those two atoms are 3.93 Å apart.", "relaxation_energy_eV": {"HSE06": 0.12, "DD-r²SCAN": 0.11, "HISS": 0.15, "r²SCAN": 0.09}, "phonon_energy_meV": {"HSE06": 15, "DD-r²SCAN": 15, "HISS": 17, "r²SCAN": 15}, "Huang_Rhys_factor": {"HSE06": 7.5, "DD-r²SCAN": 6.7, "HISS": 8.3, "r²SCAN": 5.6}}], "electron_capture": {"reaction": "Be_Ga–Cu_Ga(-2) + e⁻ → Be_Ga–Cu_Ga(-3)", "centre": "repulsive", "energy_released_eV": {"HSE06": 0.51, "DD-r²SCAN": 0.46, "HISS": 0.77, "r²SCAN": 0.24}, "barrier_on_the_curves_eV": {"HSE06": 0.31, "DD-r²SCAN": 0.27, "HISS": 0.59, "r²SCAN": 0.05}, "Marcus's_barrier_eV": {"HSE06": 0.34, "DD-r²SCAN": 0.3, "HISS": 0.69, "r²SCAN": 0.07}, "emitted_light_eV": {"HSE06": 0.4, "DD-r²SCAN": 0.35, "HISS": 0.62, "r²SCAN": 0.15}, "its_width_at_0_K_eV": {"HSE06": 0.11, "DD-r²SCAN": 0.11, "HISS": 0.12, "r²SCAN": 0.1}, "absorbed_light_that_frees_the_carrier_eV": {"HSE06": 0.63, "DD-r²SCAN": 0.57, "HISS": 0.9, "r²SCAN": 0.32}, "doubts_on_the_cross_section": "In HSE06 the capture releases over three times its relaxation energy, where one vibration gives far too little, and other routes usually take over. The coupling along the line is very weak, as it is where symmetry forbids it, so other vibrations, or a band just past the edge, may carry the capture.", "direct_multiphonon_cross_section_at_300_K_cm²": {"HSE06": 5.6e-23, "DD-r²SCAN": 1.8e-22, "HISS": "under 1e-24", "r²SCAN": 6.9e-20}, "in_HSE06": {"coupling_eV_per_u½Å": 0.0004, "coupling_taken_at": "Be_Ga–Cu_Ga(-3)", "Sommerfeld_factor_at_300_K": 0.064, "coefficient_at_300_K_cm³_per_s": 2.6e-15, "cross_section_cm²": {"150 K": "under 1e-24", "450 K": 9.8e-22}, "its_activation_energy_near_300_K_eV": 0.2}}, "hole_capture": {"reaction": "Be_Ga–Cu_Ga(-3) + h⁺ → Be_Ga–Cu_Ga(-2)", "centre": "attractive", "energy_released_eV": {"HSE06": 0.84, "DD-r²SCAN": 0.88, "HISS": 0.95, "r²SCAN": 0.72}, "barrier_rests_on_an_extended_curve_in": "HSE06, DD-r²SCAN, HISS and r²SCAN", "barrier_on_the_curves_eV": {"HSE06": 1.3, "DD-r²SCAN": 1.67, "HISS": 1.45, "r²SCAN": 1.38}, "Marcus's_barrier_eV": {"HSE06": 1.12, "DD-r²SCAN": 1.42, "HISS": 1.15, "r²SCAN": 1.14}, "emitted_light_eV": {"HSE06": 0.72, "DD-r²SCAN": 0.78, "HISS": 0.81, "r²SCAN": 0.63}, "its_width_at_0_K_eV": {"HSE06": 0.1, "DD-r²SCAN": 0.1, "HISS": 0.11, "r²SCAN": 0.09}, "absorbed_light_that_frees_the_carrier_eV": {"HSE06": 0.95, "DD-r²SCAN": 0.99, "HISS": 1.1, "r²SCAN": 0.81}, "doubts_on_the_cross_section": "In HSE06 the capture releases over three times its relaxation energy, where one vibration gives far too little, and other routes usually take over. An attractive centre often captures much faster through its hydrogen-like states.", "direct_multiphonon_cross_section_at_300_K_cm²": {"HSE06": "under 1e-24", "DD-r²SCAN": "under 1e-24", "HISS": "under 1e-24", "r²SCAN": "under 1e-24"}, "in_HSE06": {"coupling_eV_per_u½Å": 0.018, "coupling_taken_at": "Be_Ga–Cu_Ga(-2)", "Sommerfeld_factor_at_300_K": 13.0}}, "agreement_between_methods": {"the_level_lies": {"in the gap's upper half": "HSE06, DD-r²SCAN, HISS and r²SCAN"}, "the_lower_barrier_on_the_curves_is": {"the electron's": "HSE06, DD-r²SCAN, HISS and r²SCAN"}, "the_electron's_capture_is": {"inverted": "HSE06, DD-r²SCAN, HISS and r²SCAN"}, "the_hole's_capture_is": {"inverted": "HSE06, DD-r²SCAN, HISS and r²SCAN"}, "range_of_λ_among_the_hybrids_as_percent_of_its_mean": 29}, "atoms_in_HSE06": {"orbital_that_takes_the_carrier": "By Löwdin's projections at x = 0.5 and one k-point, which can make like atoms differ, it has 27% on As1 (mostly p), 18% on Cu1 (mostly d) and 11% on As5 (mostly p), and 11% on the half of the atoms that is furthest from the defect.", "bonds_and_near_distances_that_change_most_Å_from_-2_to_-3": ["As1–Cu1 2.426 → 2.371", "Ga1–As1 2.452 → 2.404", "Ga3–As5 2.457 → 2.414", "As1–Ga2 2.437 → 2.407", "Ga4–As7 2.436 → 2.415", "As1–Be1 2.264 → 2.243"], "columns": "atom | place at x = 0, in Å from the defect's middle | move to x = 1, in Å | moments at x = 0 and 1, in μB | Bader charges likewise", "nearest_atoms": ["Be1 | 1.41 0.02 -1.40 | -0.01 -0.07 0.00 | 0.01 0.00 | 1.54 1.54", "Cu1 | -1.41 -0.02 1.40 | 0.04 -0.03 -0.03 | 0.24 0.00 | 0.23 0.17", "As1 | 0.09 -1.24 -0.06 | -0.03 -0.01 -0.01 | 0.24 0.00 | -0.87 -0.99", "As2 | 2.74 1.34 -0.09 | -0.03 -0.02 0.01 | 0.00 0.00 | -1.02 -1.01", "As3 | 0.08 1.33 -2.73 | 0.00 -0.02 0.01 | 0.00 0.00 | -1.02 -1.00", "As4 | 2.72 -1.31 -2.73 | 0.01 -0.01 -0.02 | 0.03 0.00 | -1.01 -1.01", "As5 | 0.01 1.33 2.75 | -0.07 0.03 0.02 | 0.09 0.00 | -0.70 -0.71", "As6 | -2.79 -1.39 2.78 | 0.01 0.03 -0.01 | 0.02 0.00 | -0.75 -0.71", "As7 | -2.78 1.35 0.01 | 0.01 0.00 0.05 | 0.03 0.00 | -0.74 -0.71", "Ga1 | -1.39 -2.73 -1.33 | 0.06 -0.02 -0.02 | 0.02 0.00 | 0.79 0.79", "Ga2 | 1.36 -2.75 1.38 | -0.02 0.01 -0.06 | 0.01 0.00 | 0.79 0.79", "Ga3 | -1.39 2.76 4.18 | 0.02 0.03 0.03 | 0.02 0.00 | 0.80 0.79", "Ga4 | -4.22 2.78 1.36 | 0.00 0.01 0.00 | 0.01 0.00 | 0.80 0.79"]}, "curves_in_HSE06": {"columns": "x | Q in u½Å | the cell's energy in eV above its own minimum, of Be_Ga–Cu_Ga(-2) | of Be_Ga–Cu_Ga(-3). Brackets mark a point that the curve leaves out, as one charge's electrons are changing their state there or before it, and a dash one that wasn't obtained.", "points": ["-5.25 | -10.61 | 2.584 | 3.723", "-3.80 | -7.69 | 1.390 | 2.270", "-2.47 | -5.00 | 0.596 | 1.214", "-1.20 | -2.42 | 0.140 | 0.496", "0.00 | 0.00 | 0.000 | 0.104", "0.25 | 0.51 | 0.006 | 0.059", "0.50 | 1.01 | 0.025 | 0.026", "0.75 | 1.52 | 0.055 | 0.007", "1.00 | 2.02 | 0.098 | 0.000", "2.15 | 4.35 | (0.365) | 0.142", "3.36 | 6.80 | – | 0.603", "4.59 | 9.29 | – | 1.401", "5.89 | 11.91 | – | 2.598"]}, "host_crystal": {"primitive_cell_Å": ["2.8340 -2.8341 0.0000", "-2.8340 0.0000 -2.8340", "2.8340 2.8341 0.0000"], "supercell_matrix": [[3, 6, 3], [3, 0, 3], [3, 0, -3]], "nearest_image_Å": 17, "means_over_directions_in_r²SCAN": {"optical_permittivity": 11.67, "static_permittivity": 13.6, "mean_longitudinal_optical_phonon_meV": 36}, "masses_of_one_band_and_valley_in_HSE06": {"electron": {"density_of_states": 0.061, "harmonic_mean": 0.061}, "hole": {"density_of_states": 0.58, "harmonic_mean": 0.13}}}, "notes_on_the_results": {"notes_with_values_in_HSE06_unless_they_name_another_method": ["In the search for starts this pair at -2 and -3 lay above its separated parts at every Fermi level, so there it isn't bound, and would last only while they can't move.", "In this host bonds that should be equal can come out slightly unequal. "]}, "run_times": ["HSE06 relaxation and search for lower electronic states in our DFT code, 3 runs (216 atoms): 35 to 54 s each on one H100.", "HSE06 in our DFT code: both charges' relaxations, the points of both curves, and the searches for lower electronic states (216 atoms): 387 s on one H100.", "HSE06 relaxation of the perfect supercell, and band edges in the primitive cell, in our DFT code (216 atoms): 17 s on one H200.", "HSE06 electron–phonon couplings with the band edges in our DFT code (216 atoms): 273 s on one H100.", "DD-r²SCAN in our DFT code: both charges' relaxations, the points of both curves, and the searches for lower electronic states (216 atoms): 474 s on one H100.", "DD-r²SCAN relaxation of the perfect supercell, and band edges in the primitive cell, in our DFT code (216 atoms): 23 s on one H100.", "HISS in our DFT code: both charges' relaxations, the points of both curves, and the searches for lower electronic states (216 atoms): 439 s on one H100.", "HISS relaxation of the perfect supercell, and band edges in the primitive cell, in our DFT code (216 atoms): 28 s on one H200.", "r²SCAN in our DFT code: both charges' relaxations, the points of both curves, and the searches for lower electronic states (216 atoms): 2,829 s on 32 vCPUs (Intel Xeon 6975P-C).", "r²SCAN relaxation of the perfect supercell, and band edges in the primitive cell, in our DFT code (216 atoms): 41 s on 32 vCPUs (AMD EPYC)."]}